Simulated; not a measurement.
{"formula": "Sc5Sb3", "space_group": "Pnma", "property": "surface energy and work function", "of": {"face": "(1 0 0)", "terminations": ["2 Sb, with Sc at 0.43 Å beneath it as cut", "2 Sc, with Sb at 0.49 Å beneath it as cut"]}, "method": {"name": "r²SCAN on a slab", "program": "dft", "known_error": "In our r²SCAN tests on four faces of Fe and Ni, work functions were 0.25 to 1.0 eV too low, and Fe's mean surface energy matched measurement; other magnets' are untested."}, "notes": ["The slab was started in the crystal's magnetic order, and no other was tried at the face.", "The surface stress is rough: in our test on one face of a metal, it went from 0.8 to 1.9 N/m with the mesh and the thickness.", "The cut breaks 19.4 Sc–Sb (2.85 to 3.29 Å) and 13.5 Sc–Sc (3.18 to 3.66 Å) bonds per nm², for the two new faces together.", "The slab's two sides differ, so its energy and stress are their means, and any pair of numbers is in the order of the terminations.", "The slab is bare and stoichiometric. A learned potential (PET-OMat) chose its cut and starting positions, from which r²SCAN relaxed it, with its middle held. A reconstruction may have been missed, and no other thickness was tried.", "The values leave out spin–orbit coupling."], "caution": "Some of these results are doubtful; see the notes after them.", "values": {"mean_surface_energy_J_per_m2": 1.04, "work_function_eV": [3.8, 3.5], "mean_tensile_surface_stress_averaged_over_directions_N_per_m": 0.9, "outer_atoms_move_out_from_slab_middle_A": [{"Sb": -0.02}, {"Sc": -0.29}]}, "structure": {"cell": {"a": 11.15, "b": 8.739, "c": 7.652}, "sites": [["Sc", "4c", 0.0056, 0.25, 0.026], ["Sc", "4c", 0.2306, 0.25, 0.324], ["Sc", "4c", 0.2874, 0.25, 0.8434], ["Sc", "8d", 0.0667, 0.0598, 0.6951], ["Sb", "4c", 0.477, 0.25, 0.0922], ["Sb", "8d", 0.1744, 0.5102, 0.0645]], "relaxed_in": "r²SCAN", "starting_structure": "a calculated one from the Materials Project", "slab": {"atoms": 64, "thickness_A": 11.2, "surface_cell": {"a": 11.62, "b": 11.62, "gamma": 97.6}}}, "ground_state": {"method": "r²SCAN", "program": "dft", "energy_above_hull_meV_per_atom": 0, "magnetic_order": "antiferromagnetic", "kind_of_order_is_decided_in_this_method": false}, "notes_on_the_results": {"notes": ["Those differ slightly, which adds to the error of any difference between the runs, and can by itself fail a check.", "The remaining notes are on the crystal's structure and ground state.", "Learned potentials relaxed some other structures of this formula and put them higher, and DFT didn't calculate them, so one may still be lower.", "The magnetic order is undecided, since the lowest states are too close to rank with confidence. DFT often gives a metal weak moments that the real one lacks, so this one's may not be real."]}, "run_times": {"this_property": ["The learned potential PET-OMat, first guess at the structure, which DFT may not use (64 atoms): 11 s on 4 vCPUs (AMD EPYC).", "The learned potential PET-OMat, screening and relaxations of candidate slabs, 2 runs (at most 96 atoms): 42 s (2 faces) and 48 s (1 face) on 16 vCPUs (Intel Xeon).", "r²SCAN relaxation in a fixed cell, with its SCF unconverged (64 atoms, 16 k-points, spin-polarised, cell with vacuum): 3.2 h on 16 vCPUs (Intel Xeon).", "r²SCAN relaxation in a fixed cell (64 atoms, 16 k-points, spin-polarised, cell with vacuum, 5 steps): 4.5 h on 32 vCPUs (Intel Xeon).", "r²SCAN single point, 5 runs (64 atoms, spin-polarised): from 3.4 min (150 k-points) to 6.9 min (25 k-points, cell with vacuum) on 16 vCPUs, summing to 29 min.", "r²SCAN relaxation in a fixed cell, 2 runs (64 atoms, 16 k-points, spin-polarised, cell with vacuum): 4.2 min (4 steps) and 9.7 min (5 steps) on 16 vCPUs (AMD EPYC).", "Together these used 205 vCPU-hours.", "These runs were for 3 cuts of its faces together."]}}